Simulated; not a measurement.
{"formula": "La2MnSnO6", "space_group": "R-3", "property": "band gap", "method": {"name": "HSE06, without phonons or spin–orbit coupling, but for the values that name the coupling", "program": "dft", "known_error": "In our tests on eight chalcogenides of divalent manganese, HSE06 missed the measured gap by 0.3 eV on average, and was about 1 eV too narrow in the one oxide."}, "notes": ["Whether the gap is direct is judged in the zone of the magnetic cell, which is twice as large as the crystal's primitive cell and folds its bands.", "Excitations within a partly filled d shell can absorb light far below this gap.", "That is with the moments along c, and is only an estimate, since a magnet's band edges may be other states in the two methods.", "The remaining notes are on the crystal's structure and ground state.", "r²SCAN+U can choose the wrong magnetic order, or give one to a crystal that really has none."], "structure": {"cell": {"a": 5.813, "c": 13.836}, "sites": [["La", "6c", 0, 0, 0.2534], ["Mn", "3a", 0, 0, 0], ["Sn", "3b", 0, 0, 0.5], ["O", "18f", 0.0141, 0.4136, 0.2507]], "relaxed_in": "r²SCAN+U (U = 1.7 eV on Mn)", "starting_structure": "a calculated one from the Alexandria database"}, "values": {"band_gap_eV": 3.46, "gap_type": "direct", "least_direct_gap_eV": 3.46, "band_gap_with_spin_orbit_eV": 3.46, "sizes_of_the_largest_moments_within_atomic_spheres_μB": {"Mn": 4.22}}, "ground_state": {"method": "r²SCAN+U", "program": "dft", "energy_above_hull_meV_per_atom": 20, "band_gap_eV": 2.63, "band_gap_with_spin_orbit_eV": 2.64, "magnetic_order": "antiferromagnetic"}, "notes_on_the_results": {"notes": ["Spin–orbit coupling doesn't change the gap in r²SCAN+U on this structure, and so is taken not to change HSE06's."]}, "run_times": {"this_property": ["HSE06 single point with band energies (20 atoms, 24 k-points, bands at 5 k-points, spin-polarised): 65 s on 16 vCPUs (AMD EPYC)."]}}